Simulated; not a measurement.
{"material": "Al0.75Sc0.25N with Ga on 8.33% of the cation sites, as a (0001) film at -3% biaxial strain", "wanted": "its permittivity, stiffness and piezoelectric constants", "series": ["Al0.75Sc0.25N with 4 X on cation sites, in a cell of 48 formula units, as a film at -3% strain: the element X changes", "Al0.75Sc0.25N with 4 Ga on cation sites, in a cell of 48 formula units, as a film: the strain changes", "Al0.75Sc0.25N with n Ga on cation sites, in a cell of 48 formula units, as a film at -3% strain: the number n changes"], "method": "Plane-wave PAW DFT in our DFT code, at 0 K, in a neutral periodic cell of 48 formula units, Al32Sc12Ga4N48, with a smooth cutoff centred at 570 eV (510 in HSE06). Structures were searched with the learned potential PET-MAD, and relaxed on the forces of r²SCAN+rVV10. The cations are in one fixed quasi-random arrangement. The film is a bulk cell with no surfaces, whose plane is held at this strain from the same composition's stress-free wurtzite phase (positive is tensile). Its height is free. Values in r²SCAN, PBEsol and LDA are each relaxed again in that functional, on its own lattice. Gaps are between the last filled and the first empty level on four k-points that include Γ, after a search for lower electronic states, and HSE06's are on the r²SCAN+rVV10 structures. Optical permittivities and Born charges are by perturbation theory, on k-points that our DFT code refines. The ions' harmonic response, the stiffness and the Berry phases are by finite differences on the k-point (¼, ¼, ¼).", "definitions": "Permittivities are relative and at fixed strain, stiffnesses are at fixed field, and piezoelectric constants are the proper ones. All are those of one domain, with no part from moving walls, hopping defects or a change of phase. Axis 3 is c, from a cation to the anion that it bonds along c, and the tensors are averaged about it. d33f = e33/C33 and e31f = e31 − e33·C13/C33 are a clamped film's, kt² = e33²/(e33² + ε₀·ε33·C33), and the sound speed is the longitudinal one at open circuit. Stiffnesses are the slopes of the stress in the strained state, and C13 is that of σ3. The effective polar frequency is that at which one vibration with all the Born charges' strength would give the ions' part of the permittivity. The shifts are means along axis 3, for a field or a strain along it, and linearity is tested only there. Coordinations are Hoppe's effective ones.", "known_errors": ["Mean errors of r²SCAN+rVV10 against measurements at room temperature, with marks that were set beforehand: undoped wurtzites' stiffness, 5% on 15 values (mark 10%); undoped wurtzites' piezoelectric constants, 17% on 6 values (mark 20%); undoped wurtzites' static permittivity, 8% on 5 values (mark 15%); AlScN's stiffness, 5% on 14 values (mark 10%) and 8% on 6 changes with doping (mark 50%); AlScN's piezoelectric constants e, 10% on 11 values (mark 20%) and 22% on 2 changes with doping (mark 50%); AlScN's piezoelectric constants d, 13% on 7 values (mark 30%); d33 in wurtzite alloys other than AlScN, 57% on 4 values (mark 30%), which misses; their gain in d33, 37% on 6 changes with doping (mark 50%); AlN alloys' coupling, 36% on 7 values (mark 30%) and 65% on 2 changes with doping (mark 50%), which misses; AlN alloys' sound speed, 6% on 5 values (mark 7%) and 20% on 3 changes with doping (mark 50%); AlN alloys' static permittivity, 19% on 8 values (mark 20%); wurtzites' optical permittivity, 12% on 11 values (mark 10%) and 37% on 5 changes with doping (mark 50%), which misses.", "For AlN and its alloys alone, the sizes were off by these amounts: static permittivity −35 to +15% (9 values); constants e −13 to +24% (14 values); constants d −22 to +28% (9 values); coupling −4 to +94% (7 values); stiffness −16 to +14% (19 values); optical permittivity −6 to −3% (3 values).", "Most alloys' measured values are films' or resonators', and laboratories differ by up to about half, so that error may not all be the method's. Strained films, GaN's piezoelectric constants and hosts other than AlN, GaN and ZnO weren't checked against measurements.", "Against denser k-meshes, in three alloys, the semilocal permittivities, stiffnesses and e33 moved by 0.2% at most, and the shears' e by under 2%.", "In 8 polar cells VASP, along our DFT code's patterns of shifts, differed on average by 12.6% in the ions' part of ε33, 1.2% in e33 and 0.3% in C33.", "In 12 nitride alloys, the standard deviation between two or three quasi-random arrangements was 0 to 8% in e33, 1 to 12% in d33f and 0 to 5% in ε33."], "phases": {"wurtzite": {"static_permittivity_33": {"r²SCAN+rVV10": 10.64, "r²SCAN": 10.69, "PBEsol": 11.28, "LDA": 11.04}, "static_permittivity_11": {"r²SCAN+rVV10": 8.91, "r²SCAN": 8.93, "PBEsol": 9.47, "LDA": 9.3}, "optical_permittivity_33": {"r²SCAN+rVV10": 5.06, "r²SCAN": 5.04, "PBEsol": 5.52, "LDA": 5.45}, "optical_permittivity_11": {"r²SCAN+rVV10": 4.86, "r²SCAN": 4.84, "PBEsol": 5.28, "LDA": 5.22}, "e33_C_per_m2": {"r²SCAN+rVV10": 1.29, "r²SCAN": 1.23, "PBEsol": 1.32, "LDA": 1.41}, "e31_C_per_m2": {"r²SCAN+rVV10": -0.78, "r²SCAN": -0.76, "PBEsol": -0.78, "LDA": -0.81}, "e15_C_per_m2": {"r²SCAN+rVV10": -0.51, "r²SCAN": -0.49, "PBEsol": -0.51, "LDA": -0.53}, "d33f_pm_per_V": {"r²SCAN+rVV10": 3.84, "r²SCAN": 3.66, "PBEsol": 4.23, "LDA": 4.33}, "e31f_C_per_m2": {"r²SCAN+rVV10": -1.3, "r²SCAN": -1.25, "PBEsol": -1.35, "LDA": -1.42}, "thickness_coupling_kt2_percent": {"r²SCAN+rVV10": 5.0, "r²SCAN": 4.5, "PBEsol": 5.3, "LDA": 5.9}, "C33_GPa": {"r²SCAN+rVV10": 335, "r²SCAN": 335, "PBEsol": 312, "LDA": 325}, "C11_GPa": {"r²SCAN+rVV10": 362, "r²SCAN": 362, "PBEsol": 339, "LDA": 354}, "C12_GPa": {"r²SCAN+rVV10": 176, "r²SCAN": 173, "PBEsol": 169, "LDA": 179}, "C13_GPa": {"r²SCAN+rVV10": 136, "r²SCAN": 133, "PBEsol": 133, "LDA": 142}, "C44_GPa": {"r²SCAN+rVV10": 82, "r²SCAN": 83, "PBEsol": 75, "LDA": 78}, "sound_speed_along_c_km_per_s": {"r²SCAN+rVV10": 9.73, "r²SCAN": 9.73, "PBEsol": 9.43, "LDA": 9.53}, "gap_eV": {"r²SCAN+rVV10": 4.03, "r²SCAN": 4.05, "PBEsol": 3.59, "LDA": 3.57, "HSE06": 4.94}, "lattice_constants_A": {"r²SCAN+rVV10": [3.127, 5.167], "r²SCAN": [3.13, 5.175], "PBEsol": [3.132, 5.17], "LDA": [3.108, 5.126]}, "what_explains_them_in_r²SCAN+rVV10": {"c_over_a": 1.652, "mean_u": 0.3771, "least_and_most_buckling_of_a_column_A": [0.45, 0.72], "volume_per_cation_site_A3": 21.87, "density_g_per_cm3": 3.723, "by_element": {"Al": {"coordination": 4.0, "bond_A": 1.878, "bader_charge_e": 2.5, "born_charge_11_33_e": [2.6, 2.71], "shift_against_N_pm_per_MV_per_cm": 0.2, "shift_against_N_pm_per_percent_of_strain": 0.6}, "Ga": {"coordination": 4.0, "bond_A": 1.934, "bader_charge_e": 1.64, "born_charge_11_33_e": [2.6, 2.71], "shift_against_N_pm_per_MV_per_cm": 0.25, "shift_against_N_pm_per_percent_of_strain": 0.74}, "Sc": {"coordination": 4.0, "bond_A": 2.046, "bader_charge_e": 1.87, "born_charge_11_33_e": [3.05, 3.15], "shift_against_N_pm_per_MV_per_cm": 0.31, "shift_against_N_pm_per_percent_of_strain": 1.99}, "N": {"coordination": 3.8, "bond_A": 1.91, "bader_charge_e": -2.27, "born_charge_11_33_e": [-2.71, -2.82]}}, "mean_stress_in_the_plane_GPa": -11.7, "effective_polar_frequency_11_33_per_cm": [647, 573], "ions'_part_of_the_permittivity_33": {"linear": 5.58, "between fields of ±1 MV/cm": 5.57}, "with_the_ions_clamped": {"e33_C_per_m2": -0.73, "C33_GPa": 440}, "ions'_part_of_e33_C_per_m2": {"linear": 2.02, "between strains of ±0.5%": 2.02}}}}, "changes": {"from": "Al0.75Sc0.25N with Ga on 8.33% of the cation sites, as a (0001) film at 0% biaxial strain", "the wurtzite phase's static permittivity along c": {"r²SCAN+rVV10": -1.33, "r²SCAN": -1.3, "PBEsol": -1.48, "LDA": -1.47, "methods_agree_on_the_sign": "yes"}, "the wurtzite phase's e33, in C/m²": {"r²SCAN+rVV10": -0.83, "r²SCAN": -0.82, "PBEsol": -0.89, "LDA": -0.93, "methods_agree_on_the_sign": "yes"}, "the wurtzite phase's d33 with its plane clamped, in pm/V": {"r²SCAN+rVV10": -4.48, "r²SCAN": -4.31, "PBEsol": -5.28, "LDA": -5.43, "methods_agree_on_the_sign": "yes"}, "the wurtzite phase's thickness coupling kt², in %": {"r²SCAN+rVV10": -9.3, "r²SCAN": -8.8, "PBEsol": -10.4, "LDA": -11.2, "methods_agree_on_the_sign": "yes"}, "the wurtzite phase's C33, in GPa": {"r²SCAN+rVV10": 80, "r²SCAN": 78, "PBEsol": 80, "LDA": 86, "methods_agree_on_the_sign": "yes"}}, "r²SCAN+rVV10_structure_of_the_wurtzite_phase": {"cell_A": [[9.38, 0.0, 0.0], [0.0, 10.832, 0.0], [0.0, 0.0, 10.333]], "fractional_positions": {"Al": "0.9997 0.0034 0.9972; 0.1613 0.2509 0.0035; 0.9984 0.1636 0.2487; 0.1627 0.4128 0.2472; 0.9935 0.0014 0.5005; 0.1546 0.2527 0.4970; 0.9953 0.1663 0.7497; 0.9989 0.4984 0.9970; 0.1584 0.9217 0.2580; 0.9950 0.4986 0.5027; 0.1577 0.7528 0.5036; 0.9921 0.6660 0.7460; 0.1590 0.9181 0.7451; 0.3294 0.1733 0.2601; 0.5024 0.4110 0.2562; 0.5077 0.2494 0.4956; 0.3312 0.4967 0.0085; 0.5022 0.7495 0.9956; 0.5055 0.9219 0.2573; 0.5085 0.7512 0.5053; 0.5050 0.9146 0.7440; 0.8363 0.2468 0.9973; 0.6699 0.1621 0.2582; 0.6740 0.9977 0.5006; 0.8340 0.2484 0.5026; 0.6732 0.1624 0.7434; 0.8361 0.7491 0.9936; 0.8383 0.9201 0.2512; 0.6739 0.5017 0.5044; 0.8338 0.7512 0.5034; 0.6749 0.6717 0.7492; 0.8384 0.9163 0.7462", "Ga": "0.1594 0.4145 0.7545; 0.0003 0.6695 0.2542; 0.8366 0.4149 0.7507; 0.6683 0.5037 0.9986", "Sc": "0.1541 0.7497 0.9977; 0.3308 0.9971 0.0098; 0.5054 0.2524 0.0087; 0.3331 0.9978 0.4864; 0.3291 0.1638 0.7431; 0.5066 0.4148 0.7473; 0.3346 0.6714 0.2475; 0.3287 0.4963 0.4910; 0.3324 0.6701 0.7481; 0.6731 0.9953 0.9967; 0.8364 0.4130 0.2491; 0.6697 0.6737 0.2477", "N": "0.0007 0.0026 0.1845; 0.1621 0.2477 0.1892; 0.9953 0.1640 0.4343; 0.1452 0.4121 0.4284; 0.9975 0.0044 0.6847; 0.1483 0.2520 0.6798; 0.0003 0.1680 0.9362; 0.1651 0.4158 0.9452; 0.0120 0.5060 0.1788; 0.1598 0.7631 0.1954; 0.9963 0.6638 0.4440; 0.1464 0.9126 0.4382; 0.9996 0.5036 0.6858; 0.1487 0.7554 0.6879; 0.9839 0.6546 0.9271; 0.1565 0.9244 0.9272; 0.3317 0.0038 0.2209; 0.5025 0.2445 0.2099; 0.3292 0.1855 0.4438; 0.5178 0.4141 0.4394; 0.3325 0.9832 0.6877; 0.5134 0.2394 0.6771; 0.3244 0.1728 0.9442; 0.4958 0.4264 0.9447; 0.3339 0.4848 0.1958; 0.5014 0.7694 0.1758; 0.3331 0.6830 0.4521; 0.5191 0.9100 0.4377; 0.3244 0.4936 0.6868; 0.5159 0.7529 0.6860; 0.3388 0.6603 0.9538; 0.4986 0.9075 0.9253; 0.6697 0.0005 0.1995; 0.8318 0.2355 0.1816; 0.6721 0.1628 0.4415; 0.8330 0.4139 0.4504; 0.6721 0.9975 0.6874; 0.8343 0.2465 0.6861; 0.6782 0.1702 0.9250; 0.8364 0.4120 0.9436; 0.6560 0.4963 0.1858; 0.8450 0.7612 0.1771; 0.6705 0.6657 0.4482; 0.8353 0.9143 0.4374; 0.6795 0.5109 0.6868; 0.8350 0.7539 0.6864; 0.6689 0.6723 0.9363; 0.8497 0.9098 0.9292"}}, "run_times": ["one phase's search with PET-MAD, and its r²SCAN+rVV10 relaxations in our DFT code, 2 runs (96 atoms): 196 to 245 s each on 8 vCPUs (AMD EPYC).", "one phase's r²SCAN+rVV10 relaxations in our DFT code as a clamped film, with starts and steps from PET-MAD (96 atoms): 118 s on 8 vCPUs (Intel Xeon).", "r²SCAN+rVV10 relaxations and responses to fields and strains, for 1 phase, in our DFT code (96 atoms): 658 s on 16 vCPUs (AMD EPYC).", "the phases relaxed again in r²SCAN, in our DFT code, with steps from PET-MAD (96 atoms): 74 s on 8 vCPUs (AMD EPYC).", "r²SCAN relaxations and responses to fields and strains, for 1 phase, in our DFT code (96 atoms): 407 s on 16 vCPUs (AMD EPYC).", "the phases relaxed again in PBEsol, in our DFT code, with steps from PET-MAD (96 atoms): 62 s on 8 vCPUs (AMD EPYC).", "PBEsol relaxations and responses to fields and strains, for 1 phase, in our DFT code (96 atoms): 259 s on 16 vCPUs (AMD EPYC 9R45).", "the phases relaxed again in LDA, in our DFT code, with steps from PET-MAD (96 atoms): 59 s on 8 vCPUs (AMD EPYC).", "LDA relaxations and responses to fields and strains, for 1 phase, in our DFT code (96 atoms): 606 s on 16 vCPUs (AMD EPYC).", "HSE06 single points in our DFT code, with a search for lower electronic states (96 atoms): 132 s on 16 vCPUs (AMD EPYC)."]}